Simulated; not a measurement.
{"formula": "LiLa(CN2)2", "space_group": "P2_1/m", "property": "effective masses", "method": {"name": "r²SCAN without spin–orbit coupling or phonons, as the bare bands' conductivity masses, averaged over each edge's carriers at 300 K", "program": "The DFT code and BoltzTraP2 26.3.1"}, "notes": ["A carrier's mass is the harmonic mean over directions.", "The distance to the next band is the least at one k-point, among the states within 0.1 eV of the edge.", "Coordinates of k are in the reciprocal axes of the conventional cell.", "The remaining notes are on the crystal's structure and ground state.", "The gap in r²SCAN is typically 20 to 30% too narrow, by our tests."], "caution": "Some of these results are doubtful; see the notes after them.", "structure": {"cell": {"a": 5.428, "b": 3.783, "c": 10.151, "beta": 101.09}, "sites": [["Li", "2e", 0.0952, 0.25, 0.3549], ["La", "2e", 0.5189, 0.25, 0.8062], ["C", "2e", 0.7201, 0.25, 0.4727], ["C", "2e", 0.9253, 0.25, 0.11], ["N", "2e", 0.1494, 0.25, 0.1597], ["N", "2e", 0.6982, 0.25, 0.066], ["N", "2e", 0.7061, 0.25, 0.3493], ["N", "2e", 0.7461, 0.25, 0.5945]], "relaxed_in": "r²SCAN", "starting_structure": "a calculated one from the Materials Project"}, "values": {"electron_mass_mₑ": 3.3, "electron_masses_by_direction_mₑ": {"along b": 1.7, "at 4° from [101]": 3.7, "at 24° from a": 16}, "electron_density_of_states_mass_mₑ": 4.2, "effective_density_of_conduction_states_at_300_K_per_cm3": 2.2e+20, "conduction_bottom_at": "zone-boundary point k = (0, 0, 0.5)", "distance_to_the_next_conduction_band_eV": 0.06, "hole_mass_mₑ": 1.3, "hole_masses_by_direction_mₑ": {"at 8° from the normal to the bc plane": 0.72, "along b": 1.8, "at 8° from c": 2.5}, "hole_density_of_states_mass_mₑ": 1.3, "effective_density_of_valence_states_at_300_K_per_cm3": 3.8e+19, "valence_top_at": "zone-boundary point k = (0.5, 0, −0.5)", "distance_to_the_next_valence_band_eV": 0.12}, "ground_state": {"method": "r²SCAN", "program": "dft", "energy_above_hull_meV_per_atom": 0, "magnetic_order": "none"}, "notes_on_the_results": {"on_the_method": {"known_error": "We have no test on bands as narrow as its electrons', whose masses depend strongly on the functional, and whose real carriers often hop as small polarons, while in our tests the holes' masses of nine semiconductors were 13% off HSE06's."}}, "run_times": {"this_property": ["r²SCAN single point with band energies, 5 runs (16 atoms, 48 k-points): from 7 s (bands at 76 k-points) to 15 s (bands at 320 k-points) on 16 vCPUs (AMD EPYC), summing to 55 s.", "BoltzTraP2, band interpolation and Boltzmann transport (16 atoms, 6 bands, 581 irreducible k-points): 7 s on 4 vCPUs (Intel Xeon).", "Together these used 15 vCPU-minutes."]}}